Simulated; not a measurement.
{"formula": "CdBeSe2", "space_group": "I-42d", "property": "Seebeck coefficient against doping and temperature", "of": {"carriers": "electrons"}, "method": {"name": "Boltzmann equation at a constant relaxation time, on HSE06's bands with spin–orbit coupling, as our own script fitted them to its levels and r²SCAN's", "program": "The DFT code and BoltzTraP2 26.3.1", "known_error": "In our only tests with gaps over 1 eV in r²SCAN, on three oxides and TiCoSb, whose gaps reach 2.2 eV, it fell short of all 14 measured coefficients, typically by a third."}, "notes": ["BoltzTraP2 interpolated the bands from 146 k-points that symmetry leaves distinct, and misses further points near the edges by about 1 meV.", "Each mass is that of one parabolic band with as many electrons and the same conductivity or Seebeck coefficient.", "The values without an axis are for grains of all orientations side by side.", "While one sign of carrier conducts, the coefficient depends on how the relaxation time changes with energy, and not on its length. The second set of values has scattering in proportion to the density of states, which in doped crystals missed measurements by more, nearly always falling short, and sometimes had the wrong sign.", "The highest power factor is sought among the dopings of 10¹⁷ to 10²¹ per cm³ that give the coefficient the carriers' own sign, and leave the Fermi level within 0.5 eV of the gap.", "Doping only moves the Fermi level in the static crystal's bands, which is crude at 10²¹ per cm³. Phonon drag and polarons are left out, and whether the crystal can be so doped or so heated isn't calculated.", "The remaining notes are on the crystal's structure and ground state.", "The gap in r²SCAN is typically 20 to 30% too narrow, by our tests."], "caution": "Some of these results are doubtful; see the notes after them.", "structure": {"cell": {"a": 5.731, "c": 10.8}, "sites": [["Cd", "4a", 0, 0, 0], ["Be", "4b", 0, 0, 0.5], ["Se", "8d", 0.3088, 0.25, 0.125]], "relaxed_in": "r²SCAN", "starting_structure": "a calculated one from the Alexandria database"}, "values": {"net_doping_per_cm3": [1e+18, 1e+19, 1e+20, 1e+21], "seebeck_coefficient_microvolt_per_K": {"300 K": [-280, -111, -29, null], "600 K": [-370, -184, -59, null], "900 K": [-426, -235, -87, null]}, "seebeck_coefficient_with_scattering_by_density_of_states_microvolt_per_K": {"300 K": [-230, -74, -9, null], "600 K": [-316, -134, -21, null], "900 K": [-367, -178, -35, null]}, "seebeck_coefficient_by_axis_microvolt_per_K": {"a": {"300 K": [-280, -112, -30, null], "600 K": [-371, -185, -60, null], "900 K": [-428, -236, -90, null]}, "c": {"300 K": [-279, -110, -28, null], "600 K": [-369, -182, -56, null], "900 K": [-423, -232, -82, null]}}, "conductivity_over_relaxation_time_1e18_per_ohm_m_s": {"300 K": [0.14, 1.4, 11, null], "600 K": [0.13, 1.3, 10, null], "900 K": [0.13, 1.2, 9.9, null]}, "conductivity_over_relaxation_time_by_axis_1e18_per_ohm_m_s": {"a": {"300 K": [0.15, 1.4, 11, null], "600 K": [0.14, 1.4, 11, null], "900 K": [0.13, 1.3, 11, null]}, "c": {"300 K": [0.13, 1.2, 9.0, null], "600 K": [0.12, 1.2, 8.8, null], "900 K": [0.11, 1.1, 8.4, null]}}, "fermi_level_above_the_conduction_band_bottom_eV": {"300 K": [-0.01, 0.08, 0.35, null], "600 K": [-0.09, 0.05, 0.34, null], "900 K": [-0.19, 0.01, 0.33, null]}, "conductivity_mass_in_electron_masses": {"300 K": [0.2, 0.2, 0.27, null], "600 K": [0.21, 0.22, 0.27, null], "900 K": [0.23, 0.23, 0.28, null]}, "seebeck_mass_in_electron_masses": {"300 K": [0.19, 0.19, 0.21, null], "600 K": [0.19, 0.19, 0.21, null], "900 K": [0.2, 0.2, 0.22, null]}, "highest_power_factor_over_relaxation_time_1e10_W_per_m_K2_s": {"300 K": 1.7, "600 K": 4.7, "900 K": 8.3}, "doping_at_that_power_factor_per_cm3": {"300 K": 7e+18, "600 K": 2e+19, "900 K": 4e+19}, "seebeck_coefficient_at_that_power_factor_microvolt_per_K": {"300 K": -132, "600 K": -137, "900 K": -139}, "gap_of_these_bands_eV": 2.65}, "ground_state": {"method": "r²SCAN", "program": "dft", "energy_above_hull_meV_per_atom": 29, "magnetic_order": "none"}, "notes_on_the_results": {"notes": ["The bands are r²SCAN's, corrected by a fit to HSE06's own levels at 36 k-points. Near the edges the fit misses a point that is left out of it by about 1 meV, on average.", "The bands have a gap of 2.65 eV, against a gap of 2.23 eV in r²SCAN with spin–orbit coupling.", "Within 0.3 eV of their bottom, the conduction bands have minima at Γ (one valley).", "A null Seebeck coefficient at one doping is where the Fermi level would lie over 0.5 eV beyond the gap, which wasn't calculated."]}, "run_times": {"this_property": ["r²SCAN+SOC single point with band energies, 3 runs (8 atoms, 75 k-points): from 14 s (bands at 30 k-points) to 22 s (bands at 70 k-points) on 16 vCPUs (AMD EPYC), summing to 58 s.", "r²SCAN+SOC single point with band energies, 2 runs (8 atoms, 75 k-points): 19 s (bands at 3 k-points) and 22 s (bands at 6 k-points) on 4 vCPUs (AMD EPYC).", "Gaussian-process model of a hybrid's correction to the bands, 3 runs: 1 to 2 s each on 4 vCPUs (AMD EPYC), summing to 4 s.", "HSE06+SOC single point with band energies, 2 runs (8 atoms, 3×3×3 k-mesh, light settings): 74 s (bands at 12 k-points) and 2.2 min (bands at 18 k-points) on 16 vCPUs (AMD EPYC).", "BoltzTraP2, band interpolation and Boltzmann transport (8 atoms, 12 bands, 146 irreducible k-points): 9 s on 4 vCPUs (AMD EPYC).", "BoltzTraP2, band interpolation and search for valleys (8 atoms, 12 bands, 146 irreducible k-points): 8 s on 4 vCPUs (AMD EPYC).", "Together these used 75 vCPU-minutes."]}}